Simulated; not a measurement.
{"formula": "NbZnGaAl", "space_group": "I-4m2", "property": "Bader charges", "method": {"name": "r²SCAN, with Bader's analysis of the density", "program": "our DFT code", "known_error": "In our tests on over 100 crystals, our DFT code's and VASP's mean charges of an element differed by 0.01 e in the median, and by about 0.3 e at most, in perchlorates, where our DFT code's match a calculation with all the electrons."}, "notes": ["A Bader charge is not an oxidation state: in a salt it's usually smaller, and in an alloy it also counts how the atoms share the space.", "Our own script averages the atoms' charges, and gives any maximum of the density on a bond between two like atoms of a non-metal or metalloid to those atoms.", "Electrons between the atoms, as in an electride, count as an atom's unless the density has a maximum there."], "structure": {"cell": {"a": 3.744, "c": 8.939}, "sites": [["Nb", "2a", 0, 0, 0], ["Zn", "2c", 0, 0.5, 0.25], ["Ga", "2b", 0, 0, 0.5], ["Al", "2d", 0, 0.5, 0.75]], "relaxed_in": "r²SCAN", "starting_structure": "a calculated one from the Alexandria database"}, "values": {"mean_charges_e": {"Nb": 0.54, "Zn": -0.62, "Ga": -0.55, "Al": 0.62}, "mean_basin_volumes_Å3": {"Nb": 16.7, "Zn": 16.6, "Ga": 16.8, "Al": 12.6}}, "ground_state": {"method": "r²SCAN", "program": "our DFT code", "energy_above_hull_meV_per_atom": 80, "magnetic_order": "none"}, "run_times": {"this_property": ["Our DFT code, r²SCAN single point with Bader charges (4 atoms, 3,888 k-points): 24 s on 4 vCPUs (AMD EPYC)."]}}